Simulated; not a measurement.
{"formula": "Ca2BiO2(AsO4)", "space_group": "Cmc2_1", "property": "surface energy and band edges", "of": {"face": "(0 1 0)", "termination": "2 O, with OAs at 0.75 Å beneath it as cut"}, "method": {"name": "r²SCAN on a slab, with HSE06 for the band edges that are marked so", "program": "dft", "known_error": "In our tests on ten faces, ionisation energies were on average 0.4 eV off in HSE06 and 0.8 in r²SCAN, and up to 1.1 and 1.7 too low (MgO), and seven faces' affinities 0.3 and 0.4 eV off on average, and up to 0.9 and 1.2; the surface energy is untested."}, "notes": ["The band edges are the crystal's own, and leave out the face's states in the gap.", "The cut parts a slightly buckled plane of atoms, and a face that ends in the whole plane can have very different values.", "The cut breaks 8.1 Ca–O (2.37 Å) bonds per nm², for the two new faces together.", "The slab is bare and stoichiometric. A learned potential (PET-OMat) chose its cut and starting positions, from which r²SCAN relaxed it, with its middle held. A reconstruction may have been missed.", "The remaining notes are on the crystal's structure and ground state.", "With spin–orbit coupling a gap in r²SCAN is usually too narrow, so it needn't be nearer the real one than the gap without."], "caution": "Some of these results are doubtful; see the notes after them.", "structure": {"cell": {"a": 8.872, "b": 11.927, "c": 5.553}, "sites": [["Ca", "8b", 0.1973, 0.1061, 0], ["Bi", "4a", 0, 0.4099, 0.0096], ["As", "4a", 0, 0.1821, 0.4561], ["O", "4a", 0, 0.0522, 0.3276], ["O", "4a", 0, 0.1823, 0.7599], ["O", "8b", 0.1523, 0.4977, 0.7498], ["O", "8b", 0.1566, 0.2447, 0.344]], "relaxed_in": "r²SCAN", "starting_structure": "a measured one from the Crystallography Open Database", "slab": {"atoms": 60, "thickness_A": 17.9, "surface_cell": {"a": 5.55, "b": 8.87, "gamma": 90.0}}}, "values": {"surface_energy_J_per_m2": 0.64, "ionisation_energy_eV": 7.06, "electron_affinity_eV": 3.26, "ionisation_energy_hse06_eV": 7.55, "electron_affinity_hse06_eV": 3.02, "gap_at_face_eV": 3.59, "empty_surface_states_below_conduction_bottom_eV": 0.21, "tensile_surface_stress_averaged_over_directions_N_per_m": 0.6, "outer_atoms_move_out_from_slab_middle_A": {"O": -0.26}}, "ground_state": {"method": "r²SCAN", "program": "dft", "energy_above_hull_meV_per_atom": 0, "magnetic_order": "none"}, "notes_on_the_results": {"notes": ["The surface stress isn't converged with thickness: a thinner slab gives 0.4 N/m.", "The values leave out spin–orbit coupling, which takes the crystal's gap from 3.80 to 3.45 eV, and can move both band edges.", "The remaining notes are on the crystal's structure and ground state.", "Without spin–orbit coupling, a wide gap in r²SCAN of an oxide of Bi is typically within about 10% of the measured edge of absorption."]}, "run_times": {"this_property": ["The learned potential PET-OMat, first guess at the structure, which DFT may not use (20 atoms): 9 s on 4 vCPUs (Intel Xeon).", "The learned potential PET-OMat, screening and relaxations of candidate slabs, 3 runs (at most 128 atoms): from 2.1 min (1 face) to 9.0 min (12 faces) on 16 vCPUs (Intel Xeon), summing to 15 min.", "r²SCAN relaxation in a fixed cell, 6 runs (cell with vacuum): from 29 s (40 atoms, 6 k-points, 6 steps) to 2.2 min (100 atoms, 6 k-points, 6 steps) on 16 vCPUs (AMD EPYC), summing to 5.8 min.", "r²SCAN single point, 7 runs: from 24 s (20 atoms, 56 k-points) to 76 s (40 atoms, 12 k-points, cell with vacuum) on 4 vCPUs (AMD EPYC), summing to 4.9 min.", "r²SCAN single point, 5 runs (cell with vacuum): from 26 s (40 atoms, 12 k-points) to 95 s (100 atoms, 8 k-points) on 16 vCPUs (AMD EPYC), summing to 3.8 min.", "r²SCAN single point with band energies, 3 runs (cell with vacuum): from 92 s (60 atoms, 12 k-points, bands at 22 k-points) to 3.6 min (100 atoms, 8 k-points, bands at 18 k-points) on 16 vCPUs (AMD EPYC), summing to 6.8 min.", "r²SCAN single point with band energies (20 atoms, 36 k-points, bands at 1 k-point): 19 s on 4 vCPUs (AMD EPYC).", "HSE06 single point with band energies (20 atoms, 36 k-points, bands at 2 k-points): 56 s on 16 vCPUs (AMD EPYC).", "HSE06 single point, 3 runs (cell with vacuum): from 8.9 min (40 atoms, 6 k-points) to 47 min (60 atoms, 3 k-points) on 16 vCPUs (AMD EPYC), summing to 66 min.", "Together these used 27 vCPU-hours.", "These runs were for 3 cuts of its faces together."]}}